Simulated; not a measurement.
{"formula": "MnGeAsO", "space_group": "P4/nmm", "property": "magnetic ground state among collinear orders", "method": {"name": "r²SCAN+rVV10", "program": "dft", "known_error": "On metals of V to Ni other than oxides and halides in our tests, it told rightly whether a magnet has a net moment or is an antiferromagnet in 82 of 96, made strong magnets' net moments 14% too large on average, and gave moments to 13 of 22 that have no magnetic order. Its competing phases and elements may have used one too. Put on one zero, their energies agreed within 0.13 meV per atom in nine of ten, but about one magnetic run in fifty ended in another state."}, "notes": ["The moments are spins alone, and a site's is that within a sphere whose radius is about 0.4 of its atom's shortest bond.", "r²SCAN+rVV10 can give a metal moments that are too large, or that the real one lacks, and can choose the wrong order."], "caution": "Some of these results are doubtful; see the notes after them.", "structure": {"origin_choice": 2, "cell": {"a": 3.622, "c": 10.066}, "sites": [["Mn", "2a", 0.75, 0.25, 0], ["Ge", "2c", 0.25, 0.25, 0.3981], ["As", "2c", 0.25, 0.25, 0.8354], ["O", "2b", 0.75, 0.25, 0.5]], "relaxed_in": "r²SCAN+rVV10", "starting_structure": "a calculated one from the Open Quantum Materials Database"}, "values": {"magnetic_order": "antiferromagnetic", "kind_of_order_is_decided_in_this_method": true, "net_moment_μB_per_formula_unit": 0.0, "site_moments_μB": {"Mn": [3.08, -3.08]}, "list_of_orders": [{"order": "the ground state's order (spins opposed in all of the Mn–Mn pairs at 2.56 Å, none at 3.62 Å and none at 10.07 Å)", "energy_meV_per_magnetic_atom": -103}, {"order": "spins opposed in all of the Mn–Mn pairs at 2.56 Å, none at 3.62 Å and all at 10.07 Å", "energy_meV_per_magnetic_atom": -103}, {"order": "spins opposed in none of the Mn–Mn pairs at 2.56 Å, none at 3.62 Å and all at 10.07 Å", "energy_meV_per_magnetic_atom": -0.4}, {"order": "parallel spins", "energy_meV_per_magnetic_atom": 0}]}, "ground_state": {"method": "r²SCAN+rVV10", "program": "dft", "energy_above_hull_meV_per_atom": 471}, "notes_on_the_results": {"notes": ["By their coarse meshes of k-points, the list's energies can be several meV off.", "In a separate calculation of its elastic constants at 0 K, a strain lowered the structure's energy, so it came out mechanically unstable. These values are for it undistorted.", "The crystal's relaxation moved far from the starting structure.", "Another structure of this formula, one from OQMD in space group P4/nmm too but with its atoms arranged differently, lies 130 meV per atom below the crystal.", "Spins are opposed in all of the Mn–Mn pairs at 2.56 Å and in none at 3.62 Å. The spins form alternating (100) layers, 1.8 Å apart.", "This is the lowest state found from 29 collinear starts. The list's distances and energies, per Mn, are from rougher runs with fewer k-points, on one structure close to the final one. With the two compared states relaxed and with the full k-points, this state lies 8.6 meV per Mn below parallel spins. The list leaves out further states, from +16.1 up."]}}